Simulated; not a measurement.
{"property": "capture of carriers at a defect's level", "host": "diamond", "formula": "C", "space_group": "Fd-3m", "defect": "an interstitial C next to an interstitial C", "symbol": "C_i–C_i", "level": "(0/-1)", "series": ["Capture at the levels of C_i–C_i in diamond", "Capture at the (0/-1) level of C_i in diamond, alone and with a neighbouring defect"], "method": "Every value is calculated by DFT, and not measured, in our plane-wave PAW DFT code. Each is under its method's name: the screened hybrid HSE06; DD-r²SCAN, which is r²SCAN with a share of 1/ε∞ = 0.173 of unscreened exact exchange; the middle-range hybrid HISS; or plain r²SCAN, whose gap is too narrow. The cell has 216 sites, on r²SCAN's lattice, with a shifted 2×2×2 k-mesh and smooth cutoffs centred on 390 eV (HSE06, DD-r²SCAN, HISS and r²SCAN). Each charge's start came from a search of many sites, shapes and spins in r²SCAN and HSE06, on an earlier build. HSE06 relaxed those starts. To find two states that a downhill path joins, one charge's structure is then given the other charge and relaxed. Each method relaxed both states at those spins, and followed each along the line through the minima, with closed shells kept unpolarised. Lower electronic states were searched for at both minima's structures, and not at the other points. The points take a looser SCF tolerance than the default, which moved a test's energy by under 0.2 meV. Where the carrier leaves its orbital on the defect, the difference of the two curves is extended as a straight line. Levels have Kumagai and Oba's correction (Phys. Rev. B 89, 195205), and count from that method's own band edges. Cross-sections follow Alkauskas, Yan and Van de Walle (Phys. Rev. B 90, 075202), on each method's anharmonic curves. All take HSE06's electron–phonon coupling with the bands within 26 meV of the edge, uncorrected for the cell's charge, and a point charge's Sommerfeld factor at HSE06's harmonic mean mass. That analysis is by our own code. There is no spin–orbit coupling, dispersion term, vibrational entropy or narrowing of the gap by vibrations.", "lab_check": {"result": "This kind missed most of the marks that were set before it was compared with measurements. Only its levels passed. The figures are HSE06's, mostly for Si, Ge and GaN, and no gate oxide or silicon nitride was checked.", "levels": "Passed in HSE06 and DD-r²SCAN, and missed in the other two. 55 of 57 were found, and missed by 0.13 eV on average (10% of the gap), and by up to 0.67. DD-r²SCAN's missed by 0.13, HISS's by 0.18 and r²SCAN's by 0.28. Differences within a host missed by 0.14 eV, which is 90% of their mean size, though those over 0.2 eV had the right sign in 93% of pairs. The only three in oxides (Ga₂O₃ and ZnO) were all about 0.4 eV too shallow (34 to 71% of their depth). HSE06's gaps of GaN and AlN are 8% too narrow, and the other hybrids' 5 to 16% too wide. Oxides' gaps may be further off.", "relaxation_energies": "Missed. 20 were too large by 0.17 eV on average (53% of the measured mean), as an offset and not a factor, and the other hybrids' were larger still. In GaN about 0.07 eV of that comes from how the measured ones are defined. Changes within a host were good to 28%, and those over 0.1 eV had the right sign in 96% of pairs. Ten phonon energies were 37% too low, largely as they leave out the ions beyond the cell.", "light": "Missed. All 16 energies were too low, by 0.45 eV on average (17%; DD-r²SCAN's missed by 12% and HISS's by 11%) and by up to 1.3 in ZnO, though changes over 0.2 eV within a host all had the right sign. Ten widths in GaN were within 11% on average, but their order was unreliable.", "cross_sections": "Missed badly. 30 of 44 got a value. The 16 that release under three times their relaxation energy were off by a median factor of 10, and by up to 10⁵. The other 14 were off by a median factor of about 6,000, and by up to 10¹⁰ or more, nearly all too low, as were all 7 at attractive centres.", "barriers": "Missed. The cross-sections' own had a value for only 11, which missed by 0.02 eV on average, or as much as their size. Of the 16 classical barriers on the curves, 8 were under 0.1 eV, and the rest were 0.12 to 2.3 eV. So a high barrier or a small cross-section here doesn't show that the real capture is slow."}, "known_error": "A random sample, of 69 levels of 25 defects, was repeated in HSE06 in a cell about twice as large, at one k-point. In gaps over 2 eV the levels moved by 0.3% of the gap on average, the relaxation energies by 1.5% of their mean and the barriers by 5% of theirs. In narrower gaps those were 1.3%, 7% and 27%, the last mostly in a few cases. Cross-sections typically moved under twofold, but at worst by over 10⁵ (in Ge). By the later, fuller set of those repeats, about one in nine distances between the minima, and one in seven Huang–Rhys factors, moved by 10% or more. Searching 26 crossings in all coordinates changed their barriers by about 20% of their mean, and lowered 5 by over 0.1 eV. In a small cell, VASP's HSE06 repeated 172 sums of the two relaxation energies to 0.3% of their mean in the wider gaps, and to 0.5% in the narrower. In one more it ended in another electronic state, and was 55% higher. A barrier that rests on an extended curve is rough. Searching 61 defects again, with three times the random moves, found a lower state at 7 of their 183 stable charges (4%).", "definitions": "Q is the mass-weighted distance along the straight line from the higher charge's minimum (x = 0) to the lower's (x = 1). A charge's relaxation energy is its energy at the other's structure above its own minimum. Its phonon energy is from the cell's curvature along Q about that minimum, and its Huang–Rhys factor counts the phonons in its relaxation. A barrier on the curves is the least classical energy at which the two states meet, with the carrier at its band's edge. Tunnelling or a crossing off the line can make a real activation energy far lower, and a repulsive centre's field adds to it. Marcus's is (released − λ)²/4λ, for the mean relaxation energy λ, where the two are within twofold. A capture is inverted if it releases more than the final charge's relaxation energy. Light's energies are vertical ones, between the level and that band's edge. They're given where they lie in the gap and both charges keep the carrier on the defect, and don't show that it glows. A width is at half height, for a Gaussian. It takes one vibration along the line for all those in the cell, and so is narrower than they would give wherever soft and stiff ones both take part. A cross-section is for direct capture by many phonons alone, into one final structure, and is the coefficient over √(3kT/m), with the density-of-states mass. It leaves out capture through excited or hydrogen-like states, other vibrations, Auger capture and light, so a real one can be far larger. The carrier is taken to be in its band, though many oxides trap holes by themselves. A host's atom between the sites, with an empty site beside it, has sometimes just swung aside by about 1 Å, with its bonds whole. A small v is a vacancy.", "notes_with_values_in_HSE06_unless_they_name_another_method": ["Some of these results are doubtful; see the notes after them."], "band_gap_eV": {"HSE06": 5.29, "DD-r²SCAN": 5.59, "HISS": 6.02, "r²SCAN": 4.36}, "level_above_valence_band_eV": {"HSE06": 4.79, "DD-r²SCAN": 4.8, "HISS": 5.23, "r²SCAN": 4.08}, "distance_between_the_minima_u½Å": {"HSE06": 1.42, "DD-r²SCAN": 1.4, "HISS": 1.47, "r²SCAN": 1.35}, "longest_move_of_an_atom_Å": {"HSE06": 0.26, "DD-r²SCAN": 0.25, "HISS": 0.26, "r²SCAN": 0.24}, "states": [{"charge": 0, "net_spin_μB": 0, "structure_in_HSE06": "One C lies 0.86 Å from a 4-fold site of C, with 3 C at 1.28 to 1.37 Å. One C lies 0.97 Å from a 4-fold site of C, with 4 C at 1.39 to 1.74 Å. One C lies 0.82 Å from a 4-fold site of C, with 3 C at 1.28 to 1.40 Å. A 4-fold site of C is empty, 1.45 Å from the C, 1.04 Å from the C and 1.37 Å from the C. Of the host's other atoms, these have drawn together: C–C from 2.52 to 1.53 Å. Of the host's other atoms, these have drawn apart: C–C from 1.54 to 2.35 Å, C–C from 1.54 to 2.39 Å and C–C from 1.54 to 2.44 Å.", "relaxation_energy_eV": {"HSE06": 0.75, "DD-r²SCAN": 0.72, "HISS": 0.9, "r²SCAN": 0.61}, "phonon_energy_meV": {"HSE06": 71, "DD-r²SCAN": 70, "HISS": 76, "r²SCAN": 65}, "Huang_Rhys_factor": {"HSE06": 11.0, "DD-r²SCAN": 10.0, "HISS": 12.0, "r²SCAN": 9.3}}, {"charge": -1, "net_spin_μB": 1, "structure_in_HSE06": "One C lies 0.83 Å from a 4-fold site of C, with 3 C at 1.28 to 1.38 Å. One C lies 0.87 Å from a 4-fold site of C, with 3 C at 1.36 to 1.43 Å. One C lies 0.83 Å from a 4-fold site of C, with 3 C at 1.28 to 1.41 Å. A 4-fold site of C is empty, 1.41 Å from the C, 1.21 Å from the C and 1.34 Å from the C. Of the host's other atoms, these have drawn together: C–C from 2.52 to 1.53 Å. Of the host's other atoms, these have drawn apart: C–C from 1.54 to 2.37 Å, C–C from 1.54 to 2.41 Å and C–C from 1.54 to 2.44 Å.", "relaxation_is_a_rough_one_from_an_extended_curve_in": "r²SCAN", "relaxation_energy_eV": {"HSE06": 0.78, "DD-r²SCAN": 0.86, "HISS": 0.92, "r²SCAN": 0.73}, "phonon_energy_meV": {"HSE06": 69, "DD-r²SCAN": 71, "HISS": 73, "r²SCAN": 68}, "Huang_Rhys_factor": {"HSE06": 11.0, "DD-r²SCAN": 12.0, "HISS": 13.0, "r²SCAN": 11.0}}], "electron_capture": {"reaction": "C_i–C_i(0) + e⁻ → C_i–C_i(-1)", "centre": "neutral", "energy_released_eV": {"HSE06": 0.5, "DD-r²SCAN": 0.79, "HISS": 0.79, "r²SCAN": 0.28}, "barrier_rests_on_an_extended_curve_in": "DD-r²SCAN and HISS", "barrier_on_the_curves_eV": {"HSE06": 0.06, "DD-r²SCAN": 0.01, "HISS": 0.04, "r²SCAN": 0.09}, "Marcus's_barrier_eV": {"HSE06": 0.02, "DD-r²SCAN": 0.0, "HISS": 0.0, "r²SCAN": 0.06}, "absorbed_light_that_frees_the_carrier_eV": {"HSE06": 1.26, "DD-r²SCAN": 1.51, "HISS": 1.69, "r²SCAN": 0.89}, "direct_multiphonon_cross_section_at_300_K_cm²": {"HSE06": 1.4e-15, "DD-r²SCAN": 7.2e-15, "HISS": 2.8e-15, "r²SCAN": 4.1e-16}, "its_range_among_the_hybrids_in_decades": 0.7, "in_HSE06": {"coupling_eV_per_u½Å": 0.068, "coupling_taken_at": "C_i–C_i(-1)", "Sommerfeld_factor_at_300_K": 1.0, "coefficient_at_300_K_cm³_per_s": 2.4e-08, "cross_section_cm²": {"150 K": 1.6e-15, "450 K": 1.4e-15}, "its_activation_energy_near_300_K_eV": 0.0}}, "hole_capture": {"reaction": "C_i–C_i(-1) + h⁺ → C_i–C_i(0)", "centre": "attractive", "energy_released_eV": {"HSE06": 4.79, "DD-r²SCAN": 4.8, "HISS": 5.23, "r²SCAN": 4.08}, "barrier_on_the_curves_eV": {"HSE06": "over 2.5", "DD-r²SCAN": "over 2.5", "HISS": "over 2.5", "r²SCAN": "over 2.5"}, "Marcus's_barrier_eV": {"HSE06": "over 2.5", "DD-r²SCAN": "over 2.5", "HISS": "over 2.5", "r²SCAN": "over 2.5"}, "emitted_light_eV": {"HSE06": 4.04, "DD-r²SCAN": 4.07, "HISS": 4.33, "r²SCAN": 3.47}, "its_width_at_0_K_eV": {"HSE06": 0.38, "DD-r²SCAN": 0.37, "HISS": 0.42, "r²SCAN": 0.34}, "doubts_on_the_cross_section": "In HSE06 the capture releases over three times its relaxation energy, where one vibration gives far too little, and other routes usually take over. An attractive centre often captures much faster through its hydrogen-like states.", "direct_multiphonon_cross_section_at_300_K_cm²": {"HSE06": "under 1e-24", "DD-r²SCAN": "under 1e-24", "HISS": "under 1e-24", "r²SCAN": "under 1e-24"}, "in_HSE06": {"coupling_eV_per_u½Å": 0.052, "coupling_taken_at": "C_i–C_i(-1)", "Sommerfeld_factor_at_300_K": 16.0}}, "agreement_between_methods": {"the_level_lies": {"in the gap's upper half": "HSE06, DD-r²SCAN, HISS and r²SCAN"}, "the_lower_barrier_on_the_curves_is": {"the electron's": "HSE06, DD-r²SCAN, HISS and r²SCAN"}, "the_electron's_capture_is": {"not inverted": "HSE06, DD-r²SCAN, HISS and r²SCAN"}, "the_hole's_capture_is": {"inverted": "HSE06, DD-r²SCAN, HISS and r²SCAN"}, "range_of_λ_among_the_hybrids_as_percent_of_its_mean": 17}, "atoms_in_HSE06": {"orbital_that_takes_the_carrier": "By Löwdin's projections at x = 0.5 and one k-point, which can make like atoms differ, it has 31% on C10 (mostly p) and 26% on C3 (mostly p), and 6% on the half of the atoms that is furthest from the defect.", "bonds_and_near_distances_that_change_most_Å_from_0_to_-1": ["C3–C10 1.739 → 2.216", "C10–C11 1.681 → 1.540", "C9–C3 1.511 → 1.426", "C12–C10 1.538 → 1.486", "C3–C4 1.483 → 1.431", "C9–C13 1.593 → 1.564"], "columns": "atom | place at x = 0, in Å from the defect's middle | move to x = 1, in Å | moments at x = 0 and 1, in μB", "nearest_atoms": ["C1 | -0.72 -0.80 0.30 | 0.03 0.01 -0.01 | 0.00 0.01", "C2 | -0.79 0.08 -0.63 | 0.05 0.02 0.00 | 0.00 0.04", "C3 | 1.12 0.73 0.14 | -0.01 0.24 0.09 | 0.00 0.23", "C4 | -0.12 1.23 -0.50 | 0.02 0.04 0.03 | 0.00 0.02", "C5 | -0.17 -0.57 1.53 | 0.02 0.02 -0.01 | 0.00 0.01", "C6 | -1.58 -0.22 -1.72 | 0.03 0.01 0.01 | 0.00 0.01", "C7 | 0.92 0.51 1.49 | 0.01 0.03 0.02 | 0.00 0.02", "C8 | -1.54 -1.90 0.02 | 0.02 0.01 -0.01 | 0.00 0.00", "C9 | 2.20 1.78 -0.01 | 0.01 0.07 0.02 | 0.00 0.03", "C10 | 1.41 -0.76 -0.71 | -0.01 -0.21 -0.10 | 0.00 0.28", "C11 | 0.40 -1.76 -1.60 | 0.02 -0.06 -0.03 | 0.00 0.02", "C12 | 2.18 -1.74 0.20 | -0.01 -0.04 -0.03 | 0.00 0.02", "C13 | 3.02 2.62 1.06 | 0.01 0.04 0.00 | 0.00 0.01"]}, "curves_in_HSE06": {"columns": "x | Q in u½Å | the cell's energy in eV above its own minimum, of C_i–C_i(0) | of C_i–C_i(-1). Brackets mark a point that the curve leaves out, as one charge's electrons are changing their state there or before it, and a dash one that wasn't obtained.", "points": ["-0.99 | -1.41 | 2.676 | –", "-0.80 | -1.14 | 1.465 | (2.141)", "-0.59 | -0.83 | 0.652 | (1.474)", "-0.38 | -0.54 | 0.235 | (1.068)", "0.00 | 0.00 | 0.000 | (0.783)", "0.25 | 0.36 | 0.064 | 0.560", "0.50 | 0.71 | 0.225 | 0.275", "0.75 | 1.07 | 0.456 | 0.072", "1.00 | 1.42 | 0.752 | 0.000", "1.35 | 1.92 | 1.291 | 0.145", "1.72 | 2.44 | 2.033 | 0.600", "2.09 | 2.97 | 3.045 | 1.402", "2.49 | 3.53 | 4.411 | 2.606"]}, "host_crystal": {"primitive_cell_Å": ["0.0000 1.7799 -1.7799", "-1.7799 -1.7799 0.0000", "0.0000 1.7799 1.7799"], "supercell_matrix": [[-3, 0, 3], [-3, 0, -3], [-3, -6, -3]], "nearest_image_Å": 10.7, "means_over_directions_in_r²SCAN": {"optical_permittivity": 5.78, "static_permittivity": 5.78}, "masses_of_one_band_and_valley_in_HSE06": {"electron": {"density_of_states": 0.48, "harmonic_mean": 0.37}, "hole": {"density_of_states": 0.61, "harmonic_mean": 0.33}}}, "notes_on_the_results": {"notes_with_values_in_HSE06_unless_they_name_another_method": ["In HSE06, DD-r²SCAN and HISS the carrier changes its orbital on the defect between the minima. The curves keep to one orbital, so barriers beyond that change are less sure."]}, "run_times": ["HSE06 relaxation and search for lower electronic states in our DFT code, 3 runs (218 atoms): 22 to 36 s each on one H100.", "HSE06 in our DFT code: both charges' relaxations, the points of both curves, and the searches for lower electronic states (218 atoms): 162 s on one H100.", "HSE06 relaxation of the perfect supercell, and band edges in the primitive cell, in our DFT code (216 atoms): 9 s on one H200.", "HSE06 electron–phonon couplings with the band edges in our DFT code (218 atoms): 100 s on one H100.", "DD-r²SCAN in our DFT code: both charges' relaxations, the points of both curves, and the searches for lower electronic states (218 atoms): 233 s on one H100.", "DD-r²SCAN relaxation of the perfect supercell, and band edges in the primitive cell, in our DFT code (216 atoms): 15 s on one H200.", "HISS in our DFT code: both charges' relaxations, the points of both curves, and the searches for lower electronic states (218 atoms): 288 s on one H100.", "HISS relaxation of the perfect supercell, and band edges in the primitive cell, in our DFT code (216 atoms): 27 s on one H200.", "r²SCAN in our DFT code: both charges' relaxations, the points of both curves, and the searches for lower electronic states (218 atoms): 931 s on 32 vCPUs (AMD EPYC 9755).", "r²SCAN relaxation of the perfect supercell, and band edges in the primitive cell, in our DFT code (216 atoms): 27 s on 32 vCPUs (Intel Xeon)."]}